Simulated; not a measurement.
{"formula": "BaLaMgTaO6", "space_group": "F-43m", "property": "elastic stiffness", "method": {"name": "r²SCAN, from the stresses under small strains with the atoms relaxed, at 0 K", "program": "dft", "known_error": "In our tests of r²SCAN on semiconductors and insulators without moments, the bulk modulus was typically 6% from the measured one (167 crystals), and the shear modulus 4%, mostly too high (57)."}, "notes": ["The values leave out spin–orbit coupling.", "The remaining notes are on the crystal's structure and ground state.", "In a wide-gap oxide of Ti, V, Nb, Ta, Mo or W, the gap in r²SCAN is typically 0 to 15% below the measured edge of absorption, by our tests."], "caution": "Some of these results are doubtful; see the notes after them.", "structure": {"cell": {"a": 8.049}, "sites": [["Ba", "4a", 0, 0, 0], ["La", "4b", 0.5, 0.5, 0.5], ["Mg", "4c", 0.25, 0.25, 0.25], ["Ta", "4d", 0.75, 0.75, 0.75], ["O", "24g", 0.5044, 0.25, 0.25]], "relaxed_in": "r²SCAN", "starting_structure": "a calculated one from the Materials Project"}, "values": {"bulk_modulus_GPa": null, "shear_modulus_GPa": null, "young_modulus_GPa": null, "poisson_ratio": null, "elastically_stable": null, "elastic_constants_GPa": null, "density_g_per_cm3": 7.35}, "ground_state": {"method": "r²SCAN", "program": "dft", "energy_above_hull_meV_per_atom": 58, "magnetic_order": "none"}, "notes_on_the_results": {"notes": ["A strain of about 1% moves atoms by up to 0.29 Å, and that cell ends about 6 meV per atom below the relaxed crystal. So the crystal is unstable, or only a small barrier keeps it from a lower structure, and there are no reliable elastic constants. Atoms of the site La move furthest, one of them roughly along b, under the strain ε₂ = +1%, ε₅ = +1.5%.", "A linear fit to the stresses all the same gives, in GPa, C₁₁ = 218, C₁₂ = 72.3, C₄₄ = 69.0 (atoms relaxed under strains of about 1%). Hill's mean of those gives a bulk modulus of 121 GPa and a shear modulus of 70.5 GPa. These numbers may be far off, and don't count as results.", "That fit includes the lower structure's stress, so its numbers aren't this crystal's."]}, "run_times": {"this_property": ["r²SCAN relaxation in a fixed cell for the elastic constants, 2 runs (10 atoms, 5×5×5 k-mesh): 27 s (8 steps) and 36 s (7 steps) on 4 vCPUs (AMD EPYC)."]}}